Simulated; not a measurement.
{"formula": "K2UO4", "space_group": "Pbam", "property": "effective masses", "method": {"name": "r²SCAN without spin–orbit coupling or phonons, as the bare bands' conductivity masses, averaged over each edge's carriers at 300 K", "program": "The DFT code and BoltzTraP2 26.3.1"}, "notes": ["A carrier's mass is the harmonic mean over directions.", "The distance to the next band is the least at one k-point, among the states within 0.1 eV of the edge.", "Values are capped at 50 mₑ. A heavier mass is only rough, and the interpolation's noise can make it far too light.", "In reality an actinide's 5f bands are much changed by spin–orbit coupling and by correlation, which are left out, so the figures for any edge that is made of them are only a rough guide.", "Coordinates of k are in the reciprocal axes of the conventional cell.", "The remaining notes are on the crystal's structure and ground state.", "Where empty 5f levels set the gap, that in r²SCAN can be far narrower than a hybrid functional's, and we haven't tested it against measurement.", "With spin–orbit coupling a gap in r²SCAN is usually too narrow, so it needn't be nearer the real one than the gap without."], "caution": "Some of these results are doubtful; see the notes after them.", "values": {"electron_mass_mₑ": 15, "electron_masses_by_direction_mₑ": {"along c": 5.8, "along a": 50, "along b": "over 50"}, "electron_density_of_states_mass_mₑ": 18, "effective_density_of_conduction_states_at_300_K_per_cm3": 1.9e+21, "conduction_bottom_at": "zone-boundary point k = (0.5, 0.5, 0)", "distance_to_the_next_conduction_band_eV": 0.0, "hole_mass_mₑ": 6.0, "hole_masses_by_direction_mₑ": {"along c": 4.8, "along b": 5.3, "along a": 9.6}, "hole_density_of_states_mass_mₑ": 5.6, "effective_density_of_valence_states_at_300_K_per_cm3": 3.3e+20, "valence_top_at": "Γ", "distance_to_the_next_valence_band_eV": 0.0}, "structure": {"cell": {"a": 6.406, "b": 10.701, "c": 3.543}, "sites": [["K", "4g", 0.0566, 0.3212, 0], ["U", "2b", 0, 0, 0.5], ["O", "4g", 0.189, 0.0492, 0], ["O", "4h", 0.1242, 0.8377, 0.5]], "relaxed_in": "r²SCAN", "starting_structure": "a guess, made by putting other elements into another crystal's structure, and relaxing or resizing it with learned potentials"}, "ground_state": {"method": "r²SCAN", "program": "dft", "energy_above_hull_meV_per_atom": 13, "magnetic_order": "none"}, "notes_on_the_results": {"notes": ["Electrons, whose edge lies at the zone-boundary point k = (0.5, 0.5, 0): 5.81 mₑ along c, 49.9 along a and 350 along b, with a harmonic mean of 15.4. Their density-of-states mass, with all bands and valleys, is 18.0 mₑ. Two bands meet at the edge, to within 5 meV.", "The remaining notes are on the crystal's structure and ground state.", "The crystal lies 13 meV per atom above another structure of this formula, a measured one (COD 1530199) in space group I4/mmm."], "on_the_method": {"known_error": "We have no test on bands as narrow as its electrons' and holes', whose masses depend strongly on the functional, and whose real carriers often hop as small polarons."}}, "run_times": {"this_property": ["r²SCAN single point with band energies, 3 runs (14 atoms, 48 k-points): from 15 s (bands at 1 k-point) to 26 s (bands at 45 k-points) on 4 vCPUs (Intel Xeon), summing to 66 s.", "r²SCAN single point with band energies, 3 runs (14 atoms, 48 k-points): from 10 s (bands at 155 k-points) to 22 s (bands at 320 k-points) on 16 vCPUs (Intel Xeon), summing to 54 s.", "BoltzTraP2, band interpolation and Boltzmann transport (14 atoms, 8 bands, 212 irreducible k-points): 4 s on 4 vCPUs (AMD EPYC).", "Together these used 19 vCPU-minutes."]}}